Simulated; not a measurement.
{"film": "amorphous InGaZnO₄", "defect": "one added H", "method": "Plane-wave PAW DFT in VASP 6.6.1, with the potentials In_d, Ga_d_GW, Zn, O and H, at 450 eV, in a periodic amorphous cell of about 72 metal atoms, made self-consistent at the one k-point (¼, ¼, ¼). Each run begins with a rough one in PBEsol, which in a charged cell gives a BRMIX warning, as it starts from neutral atoms. Every run is a single point at a structure that r²SCAN relaxed in our DFT code, in a cell that a learned potential had quenched. A defect's structure is a minimum from a search about one site. It needn't be the lowest there, nor its charge the stable one. The cell has one defect for about 100 O, and a uniform background cancels any charge. Its O are matched to the perfect film's by the least movement, which also names any vacant site, and a distance from the defect is from the nearest of that site and its H. r²SCAN and LAK are meta-GGAs, and HSE06 is a screened hybrid. A quadrupole coupling, as NMR sees it, is C_Q = eQV_zz/h, where V_zz is the largest principal value in size of the electric field gradient at the nucleus, with the atoms at rest and no spin. η is that tensor's asymmetry, from 0 to 1, and near 1 the sign of C_Q means little. Q is 2.85783 for ²H, −25.58 for ¹⁷O, 772 for ¹¹⁵In, 107 for ⁷¹Ga and 122 for ⁶⁷Zn, in mb (Pyykkö, Mol. Phys. 116, 1328, 2018), the last good to 8%. The cores are frozen, so their polarisation is left out. The atoms described are any H, any hydroxyl's O, the nearest metal to any H on metal and, where electrons are trapped, the nearby metal or pair of metals whose spheres gain most s electrons in r²SCAN. Beside an H, those must also match the metals that hold the electrons in our DFT code. If that leaves no O or no metal, the most changed one is added, which is that within 4 Å whose 1s level the defect moves most, up or down. In, Ga and Zn count as bonded to O within 2.65, 2.35 and 2.5 Å, and to H within 2.45, 2.2 and 2.25, and H to O within 1.3.", "film's_making": "The film is modelled by 8 cubic, periodic and stoichiometric cells of 168 atoms, with no surface and no hydrogen of their own. A learned potential cooled each from a melt, at 10 K/ps from 1,900 to 700 K, at no pressure. r²SCAN relaxed the cells to zero pressure, though a cube keeps a shear stress of about 1 GPa, and aged them: it put a vacancy (neutral, and +2) or a proton at each O, or a hydride beside each metal atom, relaxed, undid that and relaxed again, and kept any form that was over 0.04 eV lower with no O–O or metal–metal bond. A wider search can still find lower ones. A sputtered or ALD film isn't made so, and its structure may differ.", "known_errors": "Against PySCF's r²SCAN with all electrons in 11 small molecules, the gradients at In, Ga and Zn were on average 10 to 12% too small with the usual potentials, and 2 to 4% with semicore ones, which free the next s and p shells. With either they were about 4% too small at O, and 3% too large at H. In four cells of amorphous InGaZnO₄, semicore potentials raised In's by 10%, Ga's by 9% and Zn's by 4%. No value here is corrected for that. In five defects' cells with the usual potentials, a cutoff of 600 eV or four k-points moved an element's in r²SCAN by under 1% on average. No larger cell was tried, and no second code has repeated a film.", "lab_check": "Against seven measured couplings of Zn, Ga and O in crystalline oxides and hydroxides, r²SCAN's median miss was 20%, which misses our bar of 15%, LAK's 20% and HSE06's 18%. r²SCAN's were 20 to 26% too small at three Ga, 43% at the one Zn, and up to 17% too large at three O. With semicore potentials, which we tried afterwards, its median miss was 18%. We found none at In or H, or in a film.", "series": "Quadrupole couplings: added H atoms in amorphous InGaZnO₄", "cell": {"name": "cell 5, site 89", "atoms_with_no_defect": "In24 Ga24 Zn24 O96", "side_Å": 12.84, "film's_density_g/cm³": 5.84}, "charge": "−1", "hydrogen_is": "H on metal", "atoms_within_4_Å_of_the_defect_or_described_below,_by_their_numbers_in_this_cell,_xyz_in_Å": "H 168: 0.00 0.00 0.00; Zn 56: 1.38 -0.46 -0.69; Zn 54: -0.16 1.00 1.44; O 138: -1.01 2.17 -0.27; O 89: 0.18 -0.83 2.29; O 94: -2.38 -0.28 1.08; In 14: -1.34 1.05 -2.11; O 103: 0.54 0.30 -2.66; In 19: -1.07 -2.15 1.31; O 88: 0.60 -2.23 -1.49; O 99: 1.67 1.62 2.06; O 85: 2.69 1.15 -1.09; O 164: 2.93 -0.90 0.69; Zn 61: 2.10 -0.30 2.42; O 127: -2.34 -0.87 -2.20; Ga 25: -3.27 -0.80 -0.51; O 87: -1.52 2.00 2.48; O 122: -2.45 -2.65 -0.20; In 9: -2.92 1.97 0.90; Ga 42: 1.90 1.59 -2.78; O 83: -3.43 1.14 -0.92; In 5: -1.42 -2.86 -2.11; Zn 55: 0.99 -1.51 -3.44; O 82: 0.29 -3.76 0.94; Ga 37: 1.35 -3.62 -0.56; In 21: -0.02 3.83 -0.88; In 4: 3.12 2.30 0.69", "about_this_form": ["This form came from a search for H on metal, which usually isn't the lowest at this charge: in r²SCAN a hydroxyl beside a metal–metal bond is often lower.", "The film doesn't go back once this defect is undone, so its changes include a lasting rearrangement."], "nuclei": [{"nucleus": "²H of atom 168", "is": "an H on metal", "neighbours_(and_how_many_O_each_metal_has)": "Zn at 1.61 Å (4 O), Zn at 1.77 Å (4 O); nearest O at 2.41 and 2.44 Å", "C_Q_MHz": {"r²SCAN": 0.063, "LAK": 0.064, "HSE06": 0.065}, "η": {"r²SCAN": 0.31, "LAK": 0.31, "HSE06": 0.33}}, {"nucleus": "¹⁷O of atom 89", "is": "the most changed O within 4 Å", "neighbours_(and_how_many_O_each_metal_has)": "Zn at 1.97 Å (5 O), Zn at 2.00 Å (4 O), Zn at 2.05 Å (4 O), In at 2.07 Å (5 O)", "from_the_defect_Å": 2.44, "in_the_perfect_film": "Zn at 1.95 Å (4 O), Zn at 1.99 Å (5 O), Zn at 2.07 Å (4 O), In at 2.08 Å (5 O)", "moved_from_there_Å": 1.25, "in_the_perfect_film_in_r²SCAN": {"C_Q_MHz": 2.23, "η": 0.99}, "C_Q_MHz": {"r²SCAN": -2.57, "LAK": -2.38, "HSE06": -2.74}, "η": {"r²SCAN": 0.6, "LAK": 0.55, "HSE06": 0.64}}, {"nucleus": "⁶⁷Zn of atom 56", "is": "the nearest metal to an H on metal", "neighbours": "O at 2.09, 2.11, 2.11 and 2.28 Å; H at 1.61 Å; nearest metal Zn at 2.75 Å", "from_the_defect_Å": 1.61, "in_the_perfect_film": "O at 1.99, 2.07, 2.12, 2.17 and 2.21 Å; nearest metal Zn at 2.75 Å", "moved_from_there_Å": 0.09, "in_the_perfect_film_in_r²SCAN": {"C_Q_MHz": 19.3, "η": 0.25}, "C_Q_MHz": {"r²SCAN": -12.3, "LAK": -12.9, "HSE06": -13.1}, "η": {"r²SCAN": 0.6, "LAK": 0.6, "HSE06": 0.59}}], "other_atoms_within_4_Å": {"columns": "the atom (and its neighbours), its distance from the defect in Å, C_Q in MHz in the perfect film in r²SCAN, the same here in r²SCAN, LAK and HSE06, and η here in r²SCAN", "rows": ["Zn 54 (4 O and 1 H, was 4 O) 1.77 -18.2 -13.0 -13.3 -13.5 0.30", "O 138 (In3Zn) 2.41 2.14 3.04 2.80 3.32 0.52", "O 94 (In3Ga) 2.62 -3.22 -2.89 -2.79 -2.97 0.12", "In 14 (5 O) 2.72 -254 -191 -189 -201 0.65", "O 103 (InGaZn2) 2.73 -2.93 3.70 3.41 3.88 0.80", "In 19 (5 O) 2.73 114 263 260 275 0.73", "O 88 (InGaZn2) 2.74 2.71 3.01 2.81 3.18 0.53", "O 99 (InZn3) 3.10 0.94 1.27 1.15 1.40 0.31", "O 85 (InGaZn2) 3.12 -2.88 -3.01 -2.86 -3.17 0.59", "O 164 (InZn3) 3.14 4.08 4.12 3.87 4.29 0.36", "Zn 61 (4 O) 3.22 18.9 -14.6 -14.9 -15.4 0.36", "O 127 (In2GaZn) 3.33 2.10 1.97 1.89 2.09 0.45", "Ga 25 (5 O) 3.41 -8.8 8.1 8.3 -8.5 1.00", "O 87 (InGaZn) 3.53 3.72 4.03 3.69 4.25 0.95", "O 122 (In3Ga) 3.61 -1.18 -1.32 -1.26 -1.35 0.38", "In 9 (6 O) 3.64 -268 269 267 284 0.93", "Ga 42 (4 O) 3.72 17.3 -16.8 -16.8 -17.5 0.72", "O 83 (In2GaZn) 3.73 2.82 2.92 2.74 3.03 0.68", "In 5 (5 O) 3.82 271 256 255 270 0.84", "Zn 55 (5 O) 3.88 22.4 21.5 22.1 22.0 0.79", "O 82 (InGaZn) 3.89 3.64 3.48 3.21 3.68 0.65", "Ga 37 (4 O) 3.91 14.7 14.0 14.0 14.4 0.78", "In 21 (5 O) 3.93 -102 -129 -128 -138 0.88", "In 4 (6 O) 3.94 99 -114 -113 -119 0.84"]}, "run_times": ["r²SCAN ground state, with core levels and field gradients, in VASP, 2 runs (168 to 169 atoms): 502 to 886 s each on 16 vCPUs (AMD EPYC, Intel Xeon).", "LAK ground state, with core levels and field gradients, in VASP (169 atoms): 1,157 s on 16 vCPUs (Intel Xeon).", "HSE06 ground state, with core levels and field gradients, in VASP (169 atoms): 3,266 s on 16 vCPUs (Intel Xeon)."]}